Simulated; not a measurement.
{"title": "On YF₃(010), TiCl₄ hands one Cl to one Y atom, and leaves with one of the surface's halogen atoms", "sort": "barrier of a ligand exchange", "process": "A model of a step in thermal atomic layer etching. Materials and reagents are varied systematically, so this pair needn't be a known or workable etch.", "equation": "F* + TiCl₄ → Cl* + TiFCl₃", "notation": "A star marks what is bound to the surface. Each gas is the one written molecule, though some would condense or form dimers, as those of Al and Ga do strongly.", "surface": "YF₃(010). The reacting atom is one of the top Y atoms, chosen for its low coordination. It starts with 8 F as neighbours, of which no F is terminal. Only paths that hand the ligand to that atom were searched.", "series": [{"series": "On fluorides and fluorinated surfaces, TiCl₄ hands one Cl to a metal atom, and leaves with one of the surface's halogen atoms", "what_changes": "the surface", "here": "YF₃(010)"}, {"series": "On YF₃(010), a reagent hands one Cl to one Y atom, and leaves with one of the surface's halogen atoms", "what_changes": "the reagent", "here": "TiCl₄"}, {"series": "On YF₃(010), MCl₄ hands one Cl to one Y atom, and leaves with one of the surface's halogen atoms", "what_changes": "the central atom M", "here": "Ti"}, {"series": "On YF₃(010), TiCl₄ hands one Cl after another to one Y atom", "what_changes": "the number that the atom has already", "here": 0}, {"series": "On YF₃(010), TiL₄ hands one L to one Y atom, and leaves with one of the surface's halogen atoms", "what_changes": "the ligand L", "here": "Cl"}], "method": {"slab": "The slab was cut from the crystal, at r²SCAN+rVV10's lattice, as a stoichiometric and nonpolar one whose ending the learned potential PET-MAD chose. Both its sides were relaxed in r²SCAN+rVV10 before its lowest atoms were held. For this record DFT relaxed all but the 36 held atoms of the slab's 144 (Y₃₆F₁₀₈), in a periodic cell of 13.02 by 13.46 Å at 71° (1.66 nm²) that is 27.5 Å high.", "dft": "Plane-wave PAW DFT, with a cutoff of 570 eV (around which the plane waves fade out), the Γ point alone, Gaussian smearing of 0.02 eV and a dipole correction. Each gas is one molecule in a box, at the same cutoff. Structures were converged on r²SCAN+rVV10's own forces, to 0.03 eV/Å unless a doubt says otherwise, by our optimiser, in which a learned potential only chooses the next point. Each energy is then a single point with a search for lower electronic states, magnetic ones included. The values in HSE06-D3(BJ), rev-vdW-DF2, RPBE and ωB97M-V are such single points on r²SCAN+rVV10's structures, and not those methods' own minima or saddles. RPBE has no dispersion term, so can put a state that dispersion binds, as it does a large adsorbed molecule, far too high.", "search": "Paths were searched with the potential PET-MAD (PET-MAD-S 1.6, learned from r²SCAN without spin), with D3(BJ) added. From 64 choices of reacting atoms it relaxed 233 poses with the bonds half made, tried to climb from 40 of them to saddles, and drove the bonds from 20 other starts, and found 24 paths, repeats included. The choices were of these sorts: Ti goes to a bridging F of the same Y atom; Ti goes to a bridging F that isn't bonded to that Y atom. 7 of the lowest paths were then tried in the DFT run that gave the path that was first chosen. Those counts are of one of this case's two tries. Each saddle has a negative curvature in DFT, and was followed down on both sides. A lower path, or another reaction altogether, may exist. Any barrier between the gas and the path's start wasn't searched for in DFT. Where a path's products lie above its saddle, it was ranked mostly by their energy in the potential. The potential also searched for deeper bound states, from about 30 starts in which the ligand had already passed. The saddle is too flat for the usual search. So DFT relaxed several points across the route, of which it's the highest, and its curvature of -0.02 eV/Å² is from their energies.", "zero_point_terms": "They are harmonic, from the vibrations of 8 atoms at and around the reacting bonds, with all the others held.", "warnings": "The optimiser's points go through the program's interface for dynamics, which can warn of a trajectory's energy whenever the search jumps to an unrelated structure. A real change of electronic state at a given structure shows against its single point, and is then listed as a doubt."}, "known_errors": ["This sort missed our check against the temperatures at which chlorosilanes begin to exchange Cl for F on fluoride powders, which tests only an order. Over 14 cases, the path's highest point over the free reagent in r²SCAN+rVV10 put 16 of 22 like pairs (73%) in the measured order, where the mark was 75% and chance gives 50%. No other reagent or sort of surface was tested. Si(CH₃)₄, which doesn't react, lay above SiCl₄ on 5 of the 5 fluorides that have both values, where the mark was 5 of 6. No single step's measured barrier was found.", "A search with twice the effort and another seed led DFT to a highest saddle or a product over 0.1 eV lower in 8 of 28 repeated cases (by up to 1.19 eV), and to another sort of outcome in 3. On bare oxides alone, it found a lower one in 4 of 7. A finer k-mesh changed 14 cases' energies by 0.003 eV on average (0.4% of their mean size), and by at most 0.01.", "Molecules and crystals passed our check of the changes between like cases, against measured or tabulated enthalpies, which include the vibrations that these energies lack. r²SCAN+rVV10's mean errors, with their shares of the enthalpies' mean size, were 0.17 eV (5%) for 19 sublimations of halides, 0.10 eV (9%) for 13 gaseous dimers and adducts, 0.31 eV (33%) for 9 gas reactions that each exchange two to four F for Cl (half of it from InF₃ alone) and 0.33 eV (35%) for 4 reactions that form gaseous acetylacetonates. In the first two groups its values mostly lie above the enthalpies. On r²SCAN+rVV10's structures the four shares were 4, 8, 50 and 52% in HSE06-D3(BJ); 11, 10, 39 and 46% in rev-vdW-DF2; 43, 42, 41 and 53% in RPBE; 4, 5, 35 and 24% in ωB97M-V.", "Energies are electronic ones, extrapolated to no smearing, with no zero-point, thermal or entropy terms and no spin–orbit coupling. They hold for this slab and coverage, and the slab's size wasn't varied for this case."], "doubts": ["Some of these results are doubtful; see the notes after them."], "reacting_bonds": {"site_and_mechanism": "Ti goes to a bridging F of the same Y atom", "bonds_to_form": ["Cl148–Y27", "Ti145–F128"], "bonds_to_break": ["Ti145–Cl148"], "bonds_free_to_break_or_stay": ["F128–Y27"]}, "outcome": "One saddle was found on the path. This path's largest rise is from the path's start to the products apart. Off this path, a larger rise is the leaving molecule's desorption (with any later settling of the surface), after the exchange, from the most strongly bound state that a separate search found. ", "values": [{"quantity": "barrier", "definition": "The energy of the saddle less that of the path's start.", "eV": {"r²SCAN+rVV10": 0.54, "HSE06-D3(BJ)": 0.46, "rev-vdW-DF2": 0.48, "RPBE": 0.28, "ωB97M-V": 0.56}, "agreement": "The slab's 4 methods with dispersion span 0.10 eV, or 19% of r²SCAN+rVV10's value.", "zero_point_term_to_add_eV": {"r²SCAN+rVV10": 0.0}}, {"quantity": "saddle's energy from the gas", "definition": "The energy of the saddle less that of the reactants apart. It's negative where the saddle lies below the gas's level.", "eV": {"r²SCAN+rVV10": -0.53, "HSE06-D3(BJ)": -0.63, "rev-vdW-DF2": -0.25, "RPBE": 0.77, "ωB97M-V": -0.5}, "agreement": "The slab's 4 methods with dispersion agree on the sign, and span 0.38 eV, or 72% of r²SCAN+rVV10's value. RPBE, without dispersion, has the opposite sign to r²SCAN+rVV10.", "zero_point_term_to_add_eV": {"r²SCAN+rVV10": 0.02}}, {"quantity": "reverse barrier", "definition": "The energy of the saddle less that of the path's end.", "eV": {"r²SCAN+rVV10": 0.51, "HSE06-D3(BJ)": 0.42, "rev-vdW-DF2": 0.4, "RPBE": 0.18, "ωB97M-V": 0.55}, "agreement": "The slab's 4 methods with dispersion span 0.15 eV, or 29% of r²SCAN+rVV10's value.", "zero_point_term_to_add_eV": {"r²SCAN+rVV10": -0.01}}, {"quantity": "largest rise", "definition": "Each method's own largest rise from one state to a later one, between the reactants and the products, among the path's states that it calculated. In r²SCAN+rVV10 it's from the path's start to the products apart.", "eV": {"r²SCAN+rVV10": 0.97, "HSE06-D3(BJ)": 0.95, "rev-vdW-DF2": 0.69, "RPBE": 0.77, "ωB97M-V": 0.9}, "agreement": "The slab's 4 methods with dispersion span 0.28 eV, or 29% of r²SCAN+rVV10's value.", "zero_point_term_to_add_eV": {"r²SCAN+rVV10": -0.03}}, {"quantity": "adsorption energy", "definition": "The energy of the path's start less that of the reactants apart. It's negative where the gas binds. That state is a chemically bound adduct, with Ti145–F128 formed. Only places near the reacting sites were searched.", "eV": {"r²SCAN+rVV10": -1.07, "HSE06-D3(BJ)": -1.09, "rev-vdW-DF2": -0.73, "RPBE": 0.5, "ωB97M-V": -1.06}, "agreement": "The slab's 4 methods with dispersion agree on the sign, and span 0.36 eV, or 34% of r²SCAN+rVV10's value. RPBE, without dispersion, has the opposite sign to r²SCAN+rVV10.", "zero_point_term_to_add_eV": {"r²SCAN+rVV10": 0.03}}, {"quantity": "reaction energy", "definition": "The energy of the products apart less that of the reactants apart. It's negative where the step releases energy. The surface after was relaxed from this path's end, and may not be in its lowest form.", "eV": {"r²SCAN+rVV10": -0.09, "HSE06-D3(BJ)": -0.14, "rev-vdW-DF2": -0.04, "RPBE": 0.06, "ωB97M-V": -0.16}, "agreement": "The slab's 4 methods with dispersion agree on the sign, and span 0.12 eV. RPBE, without dispersion, has the opposite sign to r²SCAN+rVV10.", "zero_point_term_to_add_eV": {"r²SCAN+rVV10": 0.0}}, {"quantity": "reaction energy before anything leaves", "definition": "The energy of the path's end less that of the reactants apart.", "eV": {"r²SCAN+rVV10": -1.03, "HSE06-D3(BJ)": -1.05, "rev-vdW-DF2": -0.65, "RPBE": 0.59, "ωB97M-V": -1.05}, "agreement": "The slab's 4 methods with dispersion agree on the sign, and span 0.40 eV, or 39% of r²SCAN+rVV10's value. RPBE, without dispersion, has the opposite sign to r²SCAN+rVV10.", "zero_point_term_to_add_eV": {"r²SCAN+rVV10": 0.03}}, {"quantity": "desorption energy of what leaves", "definition": "The energy of the products apart less that of the path's end. It includes the surface's relaxation afterwards, and no barrier to it was searched for.", "eV": {"r²SCAN+rVV10": 0.94, "HSE06-D3(BJ)": 0.91, "rev-vdW-DF2": 0.61, "RPBE": -0.53, "ωB97M-V": 0.89}, "agreement": "The slab's 4 methods with dispersion agree on the sign, and span 0.33 eV, or 35% of r²SCAN+rVV10's value. RPBE, without dispersion, has the opposite sign to r²SCAN+rVV10.", "zero_point_term_to_add_eV": {"r²SCAN+rVV10": -0.03}}, {"quantity": "energy of the deepest bound state that a separate search found", "definition": "From the reactants apart. The potential proposed it, and DFT relaxed it. The way into it wasn't calculated. In it the exchange is done, and the molecule that is to leave is still adsorbed. It has the bonds Y7–Cl147 3.03, Y11–Cl148 2.76, Y25–F124 2.37, Y27–Cl148 2.73, F124–Ti145 1.81, F129–Ti145 2.08, Ti145–Cl146 2.18, Ti145–Cl147 2.23 and Ti145–Cl149 2.20 Å.", "eV": {"r²SCAN+rVV10": -1.34, "HSE06-D3(BJ)": -1.37, "rev-vdW-DF2": -0.95, "RPBE": 0.25, "ωB97M-V": -1.37}, "agreement": "The slab's 4 methods with dispersion agree on the sign, and span 0.42 eV, or 31% of r²SCAN+rVV10's value. RPBE, without dispersion, has the opposite sign to r²SCAN+rVV10."}, {"quantity": "rise from that state", "definition": "The energy of the leaving gas and the surface after the step, less that state's. It is the leaving molecule's desorption (with any later settling of the surface), after the exchange, from the most strongly bound state that a separate search found. It matters only if the molecule reaches that state. The other values count from the path's own states.", "eV": {"r²SCAN+rVV10": 1.25, "HSE06-D3(BJ)": 1.23, "rev-vdW-DF2": 0.91, "RPBE": -0.19, "ωB97M-V": 1.22}, "agreement": "The slab's 4 methods with dispersion span 0.34 eV, or 27% of r²SCAN+rVV10's value. RPBE, without dispersion, has the opposite sign to r²SCAN+rVV10."}], "rate_constants": {"about": "log₁₀ of rates in s⁻¹ over one saddle at one site, by harmonic transition-state theory. Each takes its method's energies, and r²SCAN+rVV10's quantum vibrations of the atoms that the zero-point terms cover, with those under 50 cm⁻¹ raised to that. The spread is that of the methods with dispersion. It isn't the whole error, since tunnelling, other paths, anharmonic motion and the other atoms' entropy are left out. None is given where a barrier is too low for the theory, or from a molecule that the method binds by under 3kT. They haven't been checked against measurements, and aren't rates of growth or etching.", "tables": [{"of": "From the gas over the saddle. It's for a free site and an ideal gas at 1 Torr, and holds while adsorbed molecules mostly desorb again. None is given where they would mostly fill the site. The products lie above this saddle, so the whole step can be far slower.", "rates": [{"celsius": 150, "log10_per_second": {"r²SCAN+rVV10": null, "HSE06-D3(BJ)": null, "rev-vdW-DF2": 2.5, "RPBE": -9.7, "ωB97M-V": null}}, {"celsius": 250, "log10_per_second": {"r²SCAN+rVV10": null, "HSE06-D3(BJ)": null, "rev-vdW-DF2": 2.1, "RPBE": -7.8, "ωB97M-V": 4.5}}, {"celsius": 350, "log10_per_second": {"r²SCAN+rVV10": 4.1, "HSE06-D3(BJ)": null, "rev-vdW-DF2": 1.9, "RPBE": -6.4, "ωB97M-V": 3.9}}]}, {"of": "From the path's start over the saddle. The molecule can desorb instead, so this doesn't rank gases by how readily they react. The products lie above this saddle, so the whole step can be far slower.", "rates": [{"celsius": 150, "log10_per_second": {"r²SCAN+rVV10": 5.7, "HSE06-D3(BJ)": 6.7, "rev-vdW-DF2": 6.4, "RPBE": null, "ωB97M-V": 5.5}, "spread_in_decades": 1.2}, {"celsius": 250, "log10_per_second": {"r²SCAN+rVV10": 7.0, "HSE06-D3(BJ)": 7.7, "rev-vdW-DF2": 7.5, "RPBE": null, "ωB97M-V": 6.8}, "spread_in_decades": 0.9}, {"celsius": 350, "log10_per_second": {"r²SCAN+rVV10": 7.8, "HSE06-D3(BJ)": 8.4, "rev-vdW-DF2": 8.3, "RPBE": null, "ωB97M-V": 7.7}, "spread_in_decades": 0.7}]}, {"of": "Backwards from the path's end over the saddle. The molecule can desorb instead, so this doesn't rank gases by how readily they react.", "rates": [{"celsius": 150, "log10_per_second": {"r²SCAN+rVV10": 6.3, "HSE06-D3(BJ)": 7.3, "rev-vdW-DF2": 7.6, "RPBE": null, "ωB97M-V": 5.8}, "spread_in_decades": 1.8}, {"celsius": 250, "log10_per_second": {"r²SCAN+rVV10": 7.5, "HSE06-D3(BJ)": 8.3, "rev-vdW-DF2": 8.5, "RPBE": null, "ωB97M-V": 7.0}, "spread_in_decades": 1.5}, {"celsius": 350, "log10_per_second": {"r²SCAN+rVV10": 8.2, "HSE06-D3(BJ)": 8.9, "rev-vdW-DF2": 9.1, "RPBE": null, "ωB97M-V": 7.9}, "spread_in_decades": 1.2}]}]}, "notes": ["The potential also found a route to the products apart with no saddle, whose top it puts at +0.0 eV, so the gas may be able to leave without crossing this one.", "The bond Ti145–F128 is already made at the path's start, so the reagent is chemically bound there, and any barrier to that bond's forming is unknown."], "states": {"about": "All of these are r²SCAN+rVV10's, unless a key names another method. An atom's number is its place in the cell, and a bonded neighbour is any atom within about 1.3 times the sum of the covalent radii, which at a saddle can be a mere contact. Energies count from the surface before the step, with any arriving gas far away. An imaginary wavenumber is from DFT's curvature along a direction that the optimiser's model gave, so its size is a lower limit. A slab's gap and edges are those of the whole thin slab at its k-points, surface states and underside included, so they aren't the material's own. Where a molecule has no bound empty level, its LUMO is a state of its box. The dipole is the whole cell's, and is positive where its positive end is on top.", "in_order": [{"state": "the surface before the step", "is": "a minimum", "lengths_Å": {"F128–Y27": 2.22}, "bonded_neighbours_Å": {"Y27": "8 F at 2.22 to 2.46", "F128": "Y28 2.22, Y27 2.22"}, "bader_charges_e": {"Y27": 2.42, "F128": -0.8}, "gap_eV": {"r²SCAN+rVV10": 7.86, "HSE06-D3(BJ)": 9.2}, "band_edges_from_the_vacuum_eV": {"r²SCAN+rVV10": {"highest_filled": -9.49, "lowest_empty": -1.62}, "HSE06-D3(BJ)": {"highest_filled": -10.59, "lowest_empty": -1.39}}, "dipole_e_Å": 0.0}, {"state": "the arriving gas", "is": "a molecule of TiCl₄", "lengths_Å": {"Ti145–Cl148": 2.17}, "bonded_neighbours_Å": {"Ti145": "Cl146 2.17, Cl149 2.17, Cl148 2.17, Cl147 2.17", "Cl148": "Ti145 2.17"}, "bader_charges_e": {"Ti145": 2.03, "Cl148": -0.51}, "homo_lumo_gap_eV": {"r²SCAN+rVV10": 4.07, "HSE06-D3(BJ)": 5.11}}, {"state": "the path's start", "is": "a minimum", "energy_eV": -1.07, "lengths_Å": {"Cl148–Y27": 3.13, "Ti145–F128": 2.05, "Ti145–Cl148": 2.26, "F128–Y27": 2.34}, "bonded_neighbours_Å": {"Y27": "8 F at 2.23 to 2.47, Cl148 3.13", "F128": "Ti145 2.05, Y27 2.34, Y28 2.34", "Ti145": "F128 2.05, Cl147 2.18, Cl149 2.20, Cl146 2.24, Cl148 2.26", "Cl148": "Ti145 2.26, Y27 3.13"}, "bader_charges_e": {"Y27": 2.42, "F128": -0.8, "Ti145": 2.1, "Cl148": -0.55, "sum over the atoms from the gas": 0.01}, "gap_eV": {"r²SCAN+rVV10": 3.54, "HSE06-D3(BJ)": 4.62}, "dipole_e_Å": -0.12, "other_bonds_since_the_reactants": "Y28–Cl146 formed"}, {"state": "the saddle", "is": "a saddle", "energy_eV": -0.53, "lengths_Å": {"Cl148–Y27": 2.71, "Ti145–F128": 1.93, "Ti145–Cl148": 2.44, "F128–Y27": 3.62}, "angles_deg": {"Ti145–Cl148–Y27": 118, "F128–Y27–Cl148": 50, "Cl148–Ti145–F128": 78, "Y27–F128–Ti145": 102}, "imaginary_wavenumber_per_cm": 12, "bonded_neighbours_Å": {"Y27": "F57 2.21, F124 2.24, F61 2.27, F102 2.28, F101 2.31, F95 2.39, F67 2.42, Cl148 2.71", "F128": "Ti145 1.93, Y28 2.23", "Ti145": "F128 1.93, Cl149 2.18, Cl146 2.22, Cl147 2.23, Cl148 2.44", "Cl148": "Ti145 2.44, Y27 2.71"}, "bader_charges_e": {"Y27": 2.39, "F128": -0.75, "Ti145": 2.14, "Cl148": -0.65}, "gap_eV": {"r²SCAN+rVV10": 3.11, "HSE06-D3(BJ)": 4.16}, "dipole_e_Å": -0.43, "other_bonds_since_the_reactants": "Y25–Cl147 formed"}, {"state": "the path's end", "is": "a minimum", "energy_eV": -1.03, "lengths_Å": {"Cl148–Y27": 2.68, "Ti145–F128": 1.85, "Ti145–Cl148": 3.19, "F128–Y27": 5.07}, "bonded_neighbours_Å": {"Y27": "F124 2.22, F57 2.23, F102 2.27, F61 2.27, F101 2.29, F95 2.38, F67 2.48, Cl148 2.68", "F128": "Ti145 1.85, Y28 2.44", "Ti145": "F128 1.85, F129 2.09, Cl149 2.18, Cl146 2.18, Cl147 2.26", "Cl148": "Y27 2.68, Y28 2.81"}, "bader_charges_e": {"Y27": 2.39, "F128": -0.69, "Ti145": 2.18, "Cl148": -0.73}, "gap_eV": {"r²SCAN+rVV10": 3.48, "HSE06-D3(BJ)": 4.55}, "dipole_e_Å": -0.31, "other_bonds_since_the_reactants": "Y25–Cl147, Y28–Cl148 and F129–Ti145 formed"}, {"state": "the surface after the step", "is": "a minimum", "lengths_Å": {"Cl148–Y27": 2.74}, "bonded_neighbours_Å": {"Y27": "F124 2.21, F57 2.24, F102 2.26, F61 2.27, F101 2.30, F95 2.39, F67 2.45, Cl148 2.74", "Cl148": "Y28 2.72, Y27 2.74"}, "bader_charges_e": {"Y27": 2.4, "Cl148": -0.75}, "gap_eV": {"r²SCAN+rVV10": 6.51, "HSE06-D3(BJ)": 7.42}, "band_edges_from_the_vacuum_eV": {"r²SCAN+rVV10": {"highest_filled": -8.3, "lowest_empty": -1.8}, "HSE06-D3(BJ)": {"highest_filled": -8.96, "lowest_empty": -1.54}}, "dipole_e_Å": -0.15, "other_bonds_since_the_reactants": "Y28–Cl148 formed"}, {"state": "the leaving gas", "is": "a molecule of TiCl₃F", "lengths_Å": {"Ti145–F128": 1.74}, "bonded_neighbours_Å": {"F128": "Ti145 1.74", "Ti145": "F128 1.74, Cl146 2.18, Cl147 2.18, Cl149 2.18"}, "bader_charges_e": {"F128": -0.59, "Ti145": 2.13}, "homo_lumo_gap_eV": {"r²SCAN+rVV10": 4.17, "HSE06-D3(BJ)": 5.21}}]}, "structures": {"about": "Positions in Å of the reacting groups and the atoms that hold them, with the vacuum along +z. The minima and saddles are r²SCAN+rVV10's. The slab is periodic in its plane, so two bonded atoms may be printed a cell apart.", "the path's start": "Y25 13.36 2.39 14.12; Y27 10.54 5.60 14.12; Y28 9.00 2.30 14.12; F128 9.11 4.26 15.39; F129 10.37 0.97 15.31; Ti145 9.02 4.26 17.44; Cl146 8.29 2.17 17.07; Cl147 9.15 4.12 19.62; Cl148 11.14 5.00 17.13; Cl149 7.38 5.71 17.24", "the saddle": "Y25 13.32 2.39 14.21; Y27 10.59 5.63 14.14; Y28 8.97 2.24 14.07; F128 8.95 3.10 16.13; F129 10.30 0.93 15.29; Ti145 10.22 2.83 17.55; Cl146 9.15 0.96 18.08; Cl147 12.30 2.08 17.23; Cl148 10.80 5.08 16.79; Cl149 10.13 3.68 19.56", "the path's end": "Y25 13.32 2.39 14.20; Y27 10.55 5.61 14.08; Y28 8.93 2.32 14.13; F128 8.42 1.65 16.43; F129 10.44 0.99 15.37; Ti145 10.02 1.53 17.34; Cl146 10.24 -0.55 17.96; Cl147 12.13 2.32 17.18; Cl148 9.24 4.34 16.05; Cl149 9.41 2.50 19.19", "the deeper bound state": "Y7 10.52 -0.90 14.14; Y11 9.03 8.81 14.08; Y25 13.38 2.38 14.19; Y27 10.54 5.49 14.09; Y28 8.99 2.38 14.07; F57 12.61 6.43 14.01; F61 10.33 7.41 12.87; F67 8.31 6.53 14.21; F95 11.27 3.31 14.08; F101 11.35 5.30 11.95; F102 9.20 4.24 12.79; F124 12.35 2.14 16.31; F128 9.29 4.15 15.36; F129 10.27 1.05 15.46; Ti145 11.21 1.14 17.32; Cl146 12.36 1.28 19.17; Cl147 11.34 -1.07 17.05; Cl148 10.57 7.49 15.95; Cl149 9.31 1.98 18.01"}, "notes_on_the_results": {"doubts": ["Another proposed path, which might be lower, came to nothing in DFT. The path has a hump, at which no saddle was found.", "At the saddle none of the step's own bonds is clearly forming or breaking: each is either well beyond a bond's length or little changed by the unstable mode, in which Cl146 moves most. So it's either a very loose saddle or that of another motion on the way, such as a group's turning. Values that rest on it are this path's, and a better path may lie lower."]}, "run_times": ["search for a molecule's low forms with the learned potential OrbMol-v2, 2 runs (5 atoms): 14 to 16 s each on 8 vCPUs (AMD EPYC).", "search for the step's paths with the learned potential PET-MAD and D3(BJ), 2 runs (149 atoms): 5,774 to 9,142 s each on 16 vCPUs (AMD EPYC, Intel Xeon).", "r²SCAN+rVV10 relaxation, with the learned potential PET-MAD choosing the steps, 20 runs (144 to 149 atoms): 45 to 375 s each on 16 vCPUs (AMD EPYC, AMD EPYC 9755, Intel Xeon).", "r²SCAN+rVV10 single point, with a search for lower electronic states, 31 runs (144 to 149 atoms): 117 to 474 s each on 16 vCPUs (AMD EPYC, AMD EPYC 9755, Intel Xeon).", "r²SCAN+rVV10 relaxation of a molecule in the DFT code, with the learned potential PET-MAD choosing the steps, 4 runs (5 atoms): 20 to 69 s each on 8 vCPUs (AMD EPYC, Intel Xeon).", "r²SCAN+rVV10 single point of a molecule in the DFT code, with a search for lower electronic states, 6 runs (5 atoms): 30 to 59 s each on 8 vCPUs (AMD EPYC, AMD EPYC 9755).", "r²SCAN+rVV10 search for saddles and their ends in the DFT code, with the learned potential PET-MAD choosing the steps, 2 runs (149 atoms): 5,298 to 7,595 s each on 16 vCPUs (AMD EPYC, Intel Xeon).", "rev-vdW-DF2 single point of a molecule in the DFT code, with a search for lower electronic states, 4 runs (5 atoms): 15 to 27 s each on 8 vCPUs (AMD EPYC).", "RPBE single point of a molecule in the DFT code, with a search for lower electronic states, 4 runs (5 atoms): 8 to 14 s each on 8 vCPUs (AMD EPYC).", "HSE06-D3(BJ) single point of a molecule in the DFT code, with a search for lower electronic states, 2 runs (5 atoms): 21 to 23 s each on 8 vCPUs (AMD EPYC).", "ωB97M-V single point of a molecule in the DFT code, with a search for lower electronic states, 2 runs (5 atoms): 53 to 58 s each on 8 vCPUs (AMD EPYC).", "rev-vdW-DF2 single point, with a search for lower electronic states, 4 runs (144 to 149 atoms): 46 to 113 s each on 16 vCPUs (AMD EPYC).", "RPBE single point, with a search for lower electronic states, 4 runs (144 to 149 atoms): 39 to 85 s each on 16 vCPUs (AMD EPYC).", "HSE06-D3(BJ) single point, with a search for lower electronic states, 3 runs (144 atoms): 20 to 22 s each on one H200.", "ωB97M-V single point, with a search for lower electronic states, 3 runs (144 atoms): 43 to 69 s each on one H200.", "rev-vdW-DF2 single points on 6 structures in the DFT code, with a search for lower electronic states (149 atoms): 546 s on 16 vCPUs (Intel Xeon).", "RPBE single points on 6 structures in the DFT code, with a search for lower electronic states (149 atoms): 268 s on 16 vCPUs (AMD EPYC).", "HSE06-D3(BJ) single points on 6 structures in the DFT code, with a search for lower electronic states (149 atoms): 128 s on one H100.", "ωB97M-V single points on 6 structures in the DFT code, with a search for lower electronic states (149 atoms): 360 s on one H100.", "r²SCAN+rVV10 force constants by finite differences in the DFT code, 16 runs (144 to 149 atoms): 180 to 1,530 s each on 16 vCPUs (AMD EPYC, AMD EPYC 9755, Intel Xeon).", "r²SCAN+rVV10 force constants by finite differences in the DFT code, 2 runs (5 atoms): 84 to 97 s each on 8 vCPUs (AMD EPYC).", "rev-vdW-DF2 single points on 4 structures in the DFT code, with a search for lower electronic states, 2 runs (149 atoms): 258 to 552 s each on 16 vCPUs (AMD EPYC, AMD EPYC 9755).", "RPBE single points on 4 structures in the DFT code, with a search for lower electronic states, 2 runs (149 atoms): 168 to 415 s each on 16 vCPUs (AMD EPYC, AMD EPYC 9755).", "HSE06-D3(BJ) single points on 4 structures in the DFT code, with a search for lower electronic states, 2 runs (149 atoms): 85 to 90 s each on one H100.", "ωB97M-V single points on 4 structures in the DFT code, with a search for lower electronic states, 2 runs (149 atoms): 247 to 252 s each on one H100.", "search for bound states with the learned potential PET-MAD and D3(BJ), 2 runs (149 atoms): 261 to 590 s each on 16 vCPUs (AMD EPYC 9755, Intel Xeon).", "HSE06-D3(BJ) single point, with a search for lower electronic states (149 atoms): 25 s on one H100.", "ωB97M-V single point, with a search for lower electronic states (149 atoms): 61 s on one H100.", "r²SCAN+rVV10 search for a saddle and its ends in the DFT code, with the learned potential PET-MAD choosing the steps (149 atoms): 1,529 s on 16 vCPUs (AMD EPYC 9755).", "search for low forms with the learned potential PET-MAD and D3(BJ) (144 atoms): 2,013 s on 16 vCPUs (AMD EPYC).", "r²SCAN+rVV10 relaxation of a molecule in the DFT code, with the learned potential OrbMol-v2 choosing the steps, 2 runs (5 atoms): 15 to 17 s each on 16 vCPUs (AMD EPYC).", "HSE06-D3(BJ) single point of a molecule in the DFT code, with a search for lower electronic states (5 atoms): 10 s on one H100.", "ωB97M-V single point of a molecule in the DFT code, with a search for lower electronic states, 2 runs (5 atoms): 13 to 16 s each on one H200.", "HSE06-D3(BJ) single point of a molecule in the DFT code, with a search for lower electronic states (5 atoms): 14 s on one H200."]}